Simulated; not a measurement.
{"formula": "La2MgRh4P3", "space_group": "P-4m2", "property": "Bader charges", "method": {"name": "r²SCAN, with Bader's analysis of the density", "program": "our DFT code", "known_error": "In our tests on over 100 crystals, our DFT code's and VASP's mean charges of an element differed by 0.01 e in the median, and by about 0.3 e at most, in perchlorates, where our DFT code's match a calculation with all the electrons."}, "notes": ["Sites are numbered by element in the order of the structure's list, and are given only where an element's atoms differ by 0.05 e or more.", "A Bader charge is not an oxidation state: in a salt it's usually smaller, and in an alloy it also counts how the atoms share the space.", "Our own script averages the atoms' charges, and gives any maximum of the density on a bond between two like atoms of a non-metal or metalloid to those atoms.", "Electrons between the atoms, as in an electride, count as an atom's unless the density has a maximum there."], "values": {"mean_charges_e": {"La": 1.55, "Mg": 1.56, "Rh": -0.68, "P": -0.65}, "charges_of_unlike_sites_e": {"Rh1": -0.27, "Rh2": -0.29, "Rh3": -1.08, "P1": -1.01, "P2": -0.46}, "mean_basin_volumes_Å3": {"La": 19.8, "Mg": 5.6, "Rh": 19.1, "P": 17.4}}, "structure": {"cell": {"a": 4.073, "c": 10.46}, "sites": [["La", "2g", 0, 0.5, 0.2536], ["Mg", "1a", 0, 0, 0], ["Rh", "1c", 0.5, 0.5, 0.5], ["Rh", "1d", 0, 0, 0.5], ["Rh", "2g", 0, 0.5, 0.8523], ["P", "1b", 0.5, 0.5, 0], ["P", "2g", 0, 0.5, 0.6282]], "relaxed_in": "r²SCAN", "starting_structure": "a calculated one from the Alexandria database"}, "ground_state": {"method": "r²SCAN", "program": "our DFT code", "energy_above_hull_meV_per_atom": 57, "magnetic_order": "none"}, "run_times": {"this_property": ["Our DFT code, r²SCAN single point with Bader charges (10 atoms, 486 k-points): 36 s on 4 vCPUs (AMD EPYC)."]}}